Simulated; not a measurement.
{"formula": "TiFeCoZn", "space_group": "Pmmm", "property": "electric field gradients and quadrupole couplings", "method": {"name": "r²SCAN", "program": "dft", "known_error": "In our tests on 74 crystals, none a known magnet or with a U, 83 quadrupole couplings lay typically 10% from the measured ones, but small ones can be far off, and in four salts with nearly degenerate d orbitals Fe's Mössbauer splittings were mostly 1.6 to 3 times too large."}, "notes": ["The gradients are for atoms at rest. Vzz is the tensor's principal value of largest size. A coupling is the size of eQVzz/h, for the isotope's tabulated quadrupole moment Q (Stone, IAEA, INDC(NDS)-0833, 2021).", "The gradients are those of the magnetic state, whose order, uneven filling of the orbitals or slight distortion can give a site a gradient or an asymmetry that the structure's symmetry forbids. Where it makes a site's atoms differ, the largest is given. An NQR line leaves out the hyperfine field of that order, which would split it.", "The remaining notes are on the crystal's structure and ground state.", "r²SCAN puts the magnetic metals Cr, Fe and Co too low in energy beside many of their compounds, so one that has been made can seem unstable, most of all where that element is among its competing phases.", "r²SCAN can give a metal moments that are too large, or that the real one lacks, and can choose the wrong order."], "caution": "Some of these results are doubtful; see the notes after them.", "structure": {"cell": {"a": 3.203, "b": 4.039, "c": 3.917}, "sites": [["Ti", "1a", 0, 0, 0], ["Fe", "1f", 0.5, 0.5, 0], ["Co", "1d", 0.5, 0, 0.5], ["Zn", "1g", 0, 0.5, 0.5]], "relaxed_in": "r²SCAN", "starting_structure": "a calculated one from the Alexandria database"}, "values": {"sites": {"Ti": {"Vzz_1e21_V_per_m2": -0.64, "asymmetry": 0.1, "isotope": "49Ti", "quadrupole_coupling_size_MHz": 3.79, "highest_NQR_line_MHz": 0.812}, "Fe": {"Vzz_1e21_V_per_m2": 4.43, "asymmetry": 0.23}, "Co": {"Vzz_1e21_V_per_m2": -2.4, "asymmetry": 0.1, "Vzz_axis": "along b", "isotope": "59Co", "quadrupole_coupling_size_MHz": 24.4, "highest_NQR_line_MHz": 5.21}, "Zn": {"Vzz_1e21_V_per_m2": 3.34, "asymmetry": 0.1, "isotope": "67Zn", "quadrupole_coupling_size_MHz": 9.84, "highest_NQR_line_MHz": 2.95}}}, "ground_state": {"method": "r²SCAN", "program": "dft", "energy_above_hull_meV_per_atom": 169, "magnetic_order": "antiferromagnetic"}, "notes_on_the_results": {"notes": ["By Löwdin's projections, Co's d orbitals hold 7.92 electrons, and dxy + dx²−y² − (dxz + dyz)/2 − dz² is −0.02, with z along the axis of Vzz. These counts move charge from anions to cations, so they compare only between sites with like neighbours, and to about 0.03 electron. A positive imbalance makes Vzz more positive, but uneven p orbitals, which aren't counted, often outweigh it.", "At Ti, Fe and Zn, a coarser mesh of k-points may change the gradient by up to a quarter, or by 0.04 × 10²¹ V/m² where it is small."]}, "run_times": {"this_property": ["r²SCAN single point with electric field gradients, 2 runs (8 atoms, spin-polarised): 40 s (1,848 k-points) and 48 s (3,780 k-points) on 16 vCPUs.", "r²SCAN single point (8 atoms, 900 k-points, spin-polarised): 42 s on 16 vCPUs (Intel Xeon).", "Together these used 35 vCPU-minutes."]}}